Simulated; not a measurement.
{"formula": "HgGeAsBr", "space_group": "P3m1", "property": "effective masses", "method": {"name": "r²SCAN+rVV10 without spin–orbit coupling or phonons, as the bare bands' conductivity masses, averaged over each edge's carriers at 300 K", "program": "The DFT code and BoltzTraP2 26.3.1", "known_error": "In our tests against HSE06 with spin–orbit coupling, r²SCAN's mean masses were 8% off for the electrons of 12 semiconductors and 13% off for the holes of nine, which were mostly too light."}, "notes": ["A carrier's mass is the harmonic mean over directions.", "The distance to the next band is the least at one k-point, among the states within 0.1 eV of the edge.", "Spin–orbit coupling on its heavy atoms can change the masses markedly.", "Coordinates of k are in the reciprocal axes of the conventional cell.", "The remaining notes are on the crystal's structure and ground state.", "The gap in r²SCAN+rVV10 is typically 20 to 30% too narrow, by our tests."], "values": {"electron_mass_mₑ": 0.35, "electron_masses_by_direction_mₑ": {"in the ab plane": 0.32, "along c": 0.44}, "electron_density_of_states_mass_mₑ": 1.4, "effective_density_of_conduction_states_at_300_K_per_cm3": 4.4e+19, "conduction_bottom_at": "near k = (0.39, 0, 0.13)", "distance_to_the_next_conduction_band_eV": 0.85, "hole_mass_mₑ": 0.54, "hole_masses_by_direction_mₑ": {"in the ab plane": 2.4, "along c": 0.21}, "hole_density_of_states_mass_mₑ": 2.8, "effective_density_of_valence_states_at_300_K_per_cm3": 1.2e+20, "valence_top_at": "near k = (0.07, 0.07, 0.5)", "distance_to_the_next_valence_band_eV": 0.23}, "structure": {"cell": {"a": 3.808, "c": 8.531}, "sites": [["Hg", "1a", 0, 0, 0], ["Ge", "1a", 0, 0, 0.2944], ["As", "1b", "1/3", "2/3", 0.4234], ["Br", "1c", "2/3", "1/3", 0.7927]], "relaxed_in": "r²SCAN+rVV10", "starting_structure": "a calculated one from the Alexandria database"}, "ground_state": {"method": "r²SCAN+rVV10", "program": "dft", "energy_above_hull_meV_per_atom": 64, "magnetic_order": "none"}, "run_times": {"this_property": ["r²SCAN+rVV10 single point with band energies, 6 runs (4 atoms, 108 k-points): from 4 s (bands at 2 k-points) to 15 s (bands at 320 k-points) on 4 vCPUs (Intel Xeon), summing to 69 s.", "BoltzTraP2, band interpolation and Boltzmann transport (4 atoms, 4 bands, 528 irreducible k-points): 7 s on 4 vCPUs (Intel Xeon).", "Together these used 5.1 vCPU-minutes."]}}